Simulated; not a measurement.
{"formula": "RbBC4N4", "space_group": "I4_1/a", "property": "band gap's change with temperature", "method": {"name": "the non-adiabatic theory of Allen, Heine and Cardona, with r²SCAN's electrons and harmonic phonons from displaced atoms in a supercell", "program": "VASP 6.6.1, with our DFT code for the Born charges and the electronic permittivity; UPET 0.3.1 for the learned potentials; phonopy 4.13.0 to test the phonons; and our own scripts for the force constants, the longest polar waves and Fröhlich's estimate", "known_error": "In our tests on tetrahedral group IV, III–V and II–VI semiconductors, 12 slopes near 300 K were typically 12% off measurement, mostly too gentle, and 15 zero-point shifts 40% off (most against the values in Miglio et al., arXiv:2011.12765), mostly too large in size, but other crystals may err far more: in LiH the method missed nearly all of the gap's measured fall from 0 to 300 K."}, "notes": ["Each shift, and each change of the cell, is from the static crystal, whose atoms are at rest. A band edge's shift is positive upward in energy. The edges' wave vectors are the ground state's, and a real or warm crystal may order its valleys otherwise. Excitons, spin–orbit coupling and the phonons' anharmonicity are left out.", "The phonons were calculated in one supercell, of 80 atoms and with one wave vector for its electrons, and interpolated to a mesh of 10×10×10, with a correction for longer polar waves.", "A broadening of the levels by 20 meV leaves the polar phonons' part of the slope unsure by about 20%, and usually too steep.", "Fröhlich's binding, αħω, is what the field of the polar phonons alone would give a carrier at its band edge, and is only for comparison. Its mass is the square of the mean of √m over directions and over the edge's bands, a polar phonon's energy from the edge.", "A band edge's k is in the reciprocal vectors of the cell that is given.", "The remaining notes are on the crystal's structure and ground state.", "The gap in r²SCAN is typically 20 to 30% too narrow, by our tests."], "caution": "Some of these results are doubtful; see the notes after them.", "values": {"slope_at_300_K_meV_per_K": null, "zero_point_shift_meV": null, "shift_at_300_K_meV": null, "change_from_0_to_300_K_meV": null, "band_gap_at_300_K_in_r²SCAN_eV": null, "by_vibrations_at_a_fixed_lattice": {"slope_at_300_K_meV_per_K": -3.18, "zero_point_shift_meV": -912, "shift_at_300_K_meV": -1614}, "valence_edge_at_a_fixed_lattice": {"at": "the zone-boundary point k = (0, 0, 1)", "slope_at_300_K_meV_per_K": 1.82, "zero_point_shift_meV": 379, "shift_at_300_K_meV": 784}, "conduction_edge_at_a_fixed_lattice": {"at": "a point near k = (0.03, 0.5, 0)", "slope_at_300_K_meV_per_K": -1.37, "zero_point_shift_meV": -533, "shift_at_300_K_meV": -830}, "frohlich_coupling": {"hole": 15, "electron": 17}, "frohlich_binding_meV": {"hole": 263, "electron": 305}, "frohlich_mass_m_e": {"hole": 7.3, "electron": 9.9}, "mean_electronic_permittivity": 2.2, "mean_static_permittivity": 3.7, "mean_polar_phonon_meV": 18, "mean_phonon_meV": 73, "rms_displacement_along_one_axis_pm": {"B": {"0 K": 6.9, "300 K": 15.8}, "C": {"0 K": 7.6, "300 K": 16.9}, "N": {"0 K": 9.1, "300 K": 20.4}, "Rb": {"0 K": 5.9, "300 K": 17.6}}}, "structure": {"origin_choice": 2, "cell": {"a": 7.118, "c": 14.642}, "sites": [["Rb", "4a", 0, 0.25, 0.125], ["B", "4b", 0, 0.25, 0.625], ["C", "16f", 0.109, 0.1023, 0.6863], ["N", "16f", 0.1902, 0.493, 0.2709]], "relaxed_in": "r²SCAN", "starting_structure": "a measured one from the Crystallography Open Database"}, "ground_state": {"method": "r²SCAN", "program": "our DFT code", "energy_above_hull_meV_per_atom": 393, "band_gap_eV": 6.71, "magnetic_order": "none"}, "notes_on_the_results": {"notes": ["The slope is steeper than 3 meV/K, far beyond any that we have tested, so it's doubtful.", "The thermal expansion is left out, since in the learned potential PET-OMAD, which relaxes the structure in place of DFT, some modes change so steeply with strain that the approximation fails by 300 K, as it does near a soft mode or in a very anharmonic crystal.", "Taken at face value it gives a mean linear coefficient of 82.4 × 10⁻⁶/K.", "Without the expansion there are no totals, and the values at a fixed lattice aren't those of a real crystal.", "Halving that mesh moves the shifts at 0 and 300 K by 40 and 14 meV, and the slope by 0.12 meV/K.", "A hole couples so strongly that it may well trap itself, which this theory leaves out.", "An electron couples so strongly that it may well trap itself, which this theory leaves out.", "The valence edge's shift was taken 0.09 Å⁻¹ from it, at the nearest point that the sums' meshes hold, which makes it less sure.", "The conduction edge's shift was taken 0.09 Å⁻¹ from it, at the nearest point that the sums' meshes hold, which makes it less sure.", "N moves so far that anharmonicity, which is left out, probably matters at 300 K.", "In VASP's runs for the vibrations, the gap between the wave vectors of the ground state's edges is 6.64 eV before any shift."]}, "run_times": {"this_property": ["Our DFT code, r²SCAN single point (20 atoms, 32 k-points): 10 s on 4 vCPUs (Intel Xeon).", "Our DFT code, r²SCAN DFPT permittivity and Born charges with their ground state (20 atoms, 32 k-points, further k-points of its own for the field's response): 15 s on 16 vCPUs (Intel Xeon).", "The learned potential PET-OMAD, relaxation, and quasi-harmonic phonons in supercells (20-atom unit cell): 1.7 min on 4 vCPUs (AMD EPYC).", "Our DFT code, r²SCAN single point with band energies, 4 runs (20 atoms, 32 k-points): from 8 s (bands at 1 k-point) to 11 s (bands at 3 k-points) on 4 vCPUs (Intel Xeon), summing to 37 s."]}}